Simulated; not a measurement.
{"series": "interstitial H beside site 64 in a stack of SiO₂ on Si(001) (model 3), and in stacks of the same bonding, by the stack's biaxial strain", "what_changes": "the stack's biaxial strain", "about": "These values are gathered from the members' own records, and the series may have further members that aren't given here. A pair of members is compared in the methods that have both. The methods disagree on it if two put it in opposite orders, each by more than any stated margin, and it's otherwise too close to tell if one is within that margin. Signs are counted likewise. A percentage is null where the mean size is within the margin. Agreement between methods doesn't show that they're right.", "quantities": [{"quantity": "the formation energy of charge +1, in eV, with atoms exchanged with their elements and the Fermi level at the valence edge that each member names", "methods_and_checks": [{"for": ["-1.5%: interstitial H, 8.1 Å into the Si from interface 1, squeezed Si(001) under SiO₂ (started beside Si64), from the valence edge of Si"], "about": "Plane-wave PAW DFT, with waves that fade out about a cutoff of 510 eV and end at 561, the one k-point (¼, ¼, ¼) and 0.01 eV of Gaussian smearing. The meta-GGA r²SCAN and the screened hybrid HSE06 each relaxed all the atoms, at a fixed lattice. Each cell is a periodic stack of 200 to 350 atoms or so, and a charge's images are corrected for in a model of layered dielectrics. Each charge has the lowest form that a search found near that site with the charge kept at the defect. Where a level lies outside the stack's gap, one of its charges is only metastable, and may lie several eV over a form that gives its carrier to the bands. A layer's band edges are calculated apart, in the same functional on a k-mesh, and lined up by the potential at its inner atoms. They are the bulk material's, and lack a thin layer's confinement, though a monolayer's are those of the lone sheet. A crystal's have r²SCAN's shift from spin–orbit coupling, which nothing else has, and a glass's lie in the tails of its bands. Against 10 measured levels of dangling bonds at Si and SiC under SiO₂, HSE06 was 0.58 eV off on average (28% of the gap). That failed our check, as it did no better between like cases than predicting no change. On Si its +1/0 levels were on average 0.31 eV too low (28%), and its 0/−1 levels 0.13 eV too high (12%). On SiC those of a C adatom over a second-layer C, which may not be the measured centre, were 2.01 eV too high (62%). Against 46 measured levels of main-group defects in bulk crystals, placed in the middle of such stacks' channels, HSE06 gave a value for 43, and was 0.13 eV off on average (7% of the gap). That missed our marks, but beat predicting no change between like cases. Against 24 measured levels of transition metals placed likewise, HSE06 was 0.18 eV off on average (13% of the gap). That passed our check. Against 9 measured levels in insulators, which are less surely assigned, HSE06 gave a value for 7, and was 0.54 eV off on average (8% of the insulator's calculated gap), mostly too low. That missed our marks, but beat predicting no change between like cases. Against 36 measured valence offsets at insulators, HSE06 was 0.73 eV off on average (36% of their size), mostly too low. That missed our marks, but beat predicting no change between like cases. HSE06's isotropic hyperfine couplings were a median of 22% from 9 measured ones. That missed our marks, but beat predicting no change between like cases. On SiO₂ on squeezed Si(001): The disorder of so small a cell leaves a built-in field of about 0.5 V/nm in the film, in HSE06, which shifts its levels with depth."}, {"for": ["0%: interstitial H, 8.3 Å into the Si from interface 1, Si(001) under SiO₂ (started beside Si64), from the valence edge of Si"], "about": "Plane-wave PAW DFT, with waves that fade out about a cutoff of 510 eV and end at 561, the one k-point (¼, ¼, ¼) and 0.01 eV of Gaussian smearing. The meta-GGA r²SCAN and the screened hybrid HSE06 each relaxed all the atoms, at a fixed lattice. Each cell is a periodic stack of 200 to 350 atoms or so, and a charge's images are corrected for in a model of layered dielectrics. Each charge has the lowest form that a search found near that site with the charge kept at the defect. Where a level lies outside the stack's gap, one of its charges is only metastable, and may lie several eV over a form that gives its carrier to the bands. A layer's band edges are calculated apart, in the same functional on a k-mesh, and lined up by the potential at its inner atoms. They are the bulk material's, and lack a thin layer's confinement, though a monolayer's are those of the lone sheet. A crystal's have r²SCAN's shift from spin–orbit coupling, which nothing else has, and a glass's lie in the tails of its bands. Against 10 measured levels of dangling bonds at Si and SiC under SiO₂, HSE06 was 0.58 eV off on average (28% of the gap). That failed our check, as it did no better between like cases than predicting no change. On Si its +1/0 levels were on average 0.31 eV too low (28%), and its 0/−1 levels 0.13 eV too high (12%). On SiC those of a C adatom over a second-layer C, which may not be the measured centre, were 2.01 eV too high (62%). Against 46 measured levels of main-group defects in bulk crystals, placed in the middle of such stacks' channels, HSE06 gave a value for 43, and was 0.13 eV off on average (7% of the gap). That missed our marks, but beat predicting no change between like cases. Against 24 measured levels of transition metals placed likewise, HSE06 was 0.18 eV off on average (13% of the gap). That passed our check. Against 9 measured levels in insulators, which are less surely assigned, HSE06 gave a value for 7, and was 0.54 eV off on average (8% of the insulator's calculated gap), mostly too low. That missed our marks, but beat predicting no change between like cases. Against 36 measured valence offsets at insulators, HSE06 was 0.73 eV off on average (36% of their size), mostly too low. That missed our marks, but beat predicting no change between like cases. HSE06's isotropic hyperfine couplings were a median of 22% from 9 measured ones. That missed our marks, but beat predicting no change between like cases. On SiO₂ on Si(001) (model 3): The disorder of so small a cell leaves a built-in field of about 0.5 V/nm in the film, in HSE06, which shifts its levels with depth."}, {"for": ["+1.5%: interstitial H, 8.2 Å into the Si from interface 1, stretched Si(001) under SiO₂ (started beside Si64), from the valence edge of Si"], "about": "Plane-wave PAW DFT, with waves that fade out about a cutoff of 510 eV and end at 561, the one k-point (¼, ¼, ¼) and 0.01 eV of Gaussian smearing. The meta-GGA r²SCAN and the screened hybrid HSE06 each relaxed all the atoms, at a fixed lattice. Each cell is a periodic stack of 200 to 350 atoms or so, and a charge's images are corrected for in a model of layered dielectrics. Each charge has the lowest form that a search found near that site with the charge kept at the defect. Where a level lies outside the stack's gap, one of its charges is only metastable, and may lie several eV over a form that gives its carrier to the bands. A layer's band edges are calculated apart, in the same functional on a k-mesh, and lined up by the potential at its inner atoms. They are the bulk material's, and lack a thin layer's confinement, though a monolayer's are those of the lone sheet. A crystal's have r²SCAN's shift from spin–orbit coupling, which nothing else has, and a glass's lie in the tails of its bands. Against 10 measured levels of dangling bonds at Si and SiC under SiO₂, HSE06 was 0.58 eV off on average (28% of the gap). That failed our check, as it did no better between like cases than predicting no change. On Si its +1/0 levels were on average 0.31 eV too low (28%), and its 0/−1 levels 0.13 eV too high (12%). On SiC those of a C adatom over a second-layer C, which may not be the measured centre, were 2.01 eV too high (62%). Against 46 measured levels of main-group defects in bulk crystals, placed in the middle of such stacks' channels, HSE06 gave a value for 43, and was 0.13 eV off on average (7% of the gap). That missed our marks, but beat predicting no change between like cases. Against 24 measured levels of transition metals placed likewise, HSE06 was 0.18 eV off on average (13% of the gap). That passed our check. Against 9 measured levels in insulators, which are less surely assigned, HSE06 gave a value for 7, and was 0.54 eV off on average (8% of the insulator's calculated gap), mostly too low. That missed our marks, but beat predicting no change between like cases. Against 36 measured valence offsets at insulators, HSE06 was 0.73 eV off on average (36% of their size), mostly too low. That missed our marks, but beat predicting no change between like cases. HSE06's isotropic hyperfine couplings were a median of 22% from 9 measured ones. That missed our marks, but beat predicting no change between like cases. On SiO₂ on stretched Si(001): The disorder of so small a cell leaves a built-in field of about 0.5 V/nm in the film, in HSE06, which shifts its levels with depth."}], "members": [{"member": "-1.5%: interstitial H, 8.1 Å into the Si from interface 1, squeezed Si(001) under SiO₂ (started beside Si64), from the valence edge of Si", "HSE06": 1.01, "HISS": 0.84, "r²SCAN": 1.2}, {"member": "0%: interstitial H, 8.3 Å into the Si from interface 1, Si(001) under SiO₂ (started beside Si64), from the valence edge of Si", "HSE06": 0.88, "r²SCAN": 1.07}, {"member": "+1.5%: interstitial H, 8.2 Å into the Si from interface 1, stretched Si(001) under SiO₂ (started beside Si64), from the valence edge of Si", "HSE06": 0.89, "HISS": 0.72, "r²SCAN": 1.08}]}, {"quantity": "the formation energy of charge 0, in eV, with atoms exchanged with their elements", "methods_and_checks": [{"for": ["-1.5%: interstitial H, 8.3 Å into the Si from interface 1, squeezed Si(001) under SiO₂ (started beside Si64), from the valence edge of Si"], "about": "Plane-wave PAW DFT, with waves that fade out about a cutoff of 510 eV and end at 561, the one k-point (¼, ¼, ¼) and 0.01 eV of Gaussian smearing. The meta-GGA r²SCAN and the screened hybrid HSE06 each relaxed all the atoms, at a fixed lattice. Each cell is a periodic stack of 200 to 350 atoms or so, and a charge's images are corrected for in a model of layered dielectrics. Each charge has the lowest form that a search found near that site with the charge kept at the defect. Where a level lies outside the stack's gap, one of its charges is only metastable, and may lie several eV over a form that gives its carrier to the bands. A layer's band edges are calculated apart, in the same functional on a k-mesh, and lined up by the potential at its inner atoms. They are the bulk material's, and lack a thin layer's confinement, though a monolayer's are those of the lone sheet. A crystal's have r²SCAN's shift from spin–orbit coupling, which nothing else has, and a glass's lie in the tails of its bands. Against 10 measured levels of dangling bonds at Si and SiC under SiO₂, HSE06 was 0.58 eV off on average (28% of the gap). That failed our check, as it did no better between like cases than predicting no change. On Si its +1/0 levels were on average 0.31 eV too low (28%), and its 0/−1 levels 0.13 eV too high (12%). On SiC those of a C adatom over a second-layer C, which may not be the measured centre, were 2.01 eV too high (62%). Against 46 measured levels of main-group defects in bulk crystals, placed in the middle of such stacks' channels, HSE06 gave a value for 43, and was 0.13 eV off on average (7% of the gap). That missed our marks, but beat predicting no change between like cases. Against 24 measured levels of transition metals placed likewise, HSE06 was 0.18 eV off on average (13% of the gap). That passed our check. Against 9 measured levels in insulators, which are less surely assigned, HSE06 gave a value for 7, and was 0.54 eV off on average (8% of the insulator's calculated gap), mostly too low. That missed our marks, but beat predicting no change between like cases. Against 36 measured valence offsets at insulators, HSE06 was 0.73 eV off on average (36% of their size), mostly too low. That missed our marks, but beat predicting no change between like cases. HSE06's isotropic hyperfine couplings were a median of 22% from 9 measured ones. That missed our marks, but beat predicting no change between like cases. On SiO₂ on squeezed Si(001): The disorder of so small a cell leaves a built-in field of about 0.5 V/nm in the film, in HSE06, which shifts its levels with depth."}, {"for": ["0%: interstitial H, 8.3 Å into the Si from interface 1, Si(001) under SiO₂ (started beside Si64), from the valence edge of Si"], "about": "Plane-wave PAW DFT, with waves that fade out about a cutoff of 510 eV and end at 561, the one k-point (¼, ¼, ¼) and 0.01 eV of Gaussian smearing. The meta-GGA r²SCAN and the screened hybrid HSE06 each relaxed all the atoms, at a fixed lattice. Each cell is a periodic stack of 200 to 350 atoms or so, and a charge's images are corrected for in a model of layered dielectrics. Each charge has the lowest form that a search found near that site with the charge kept at the defect. Where a level lies outside the stack's gap, one of its charges is only metastable, and may lie several eV over a form that gives its carrier to the bands. A layer's band edges are calculated apart, in the same functional on a k-mesh, and lined up by the potential at its inner atoms. They are the bulk material's, and lack a thin layer's confinement, though a monolayer's are those of the lone sheet. A crystal's have r²SCAN's shift from spin–orbit coupling, which nothing else has, and a glass's lie in the tails of its bands. Against 10 measured levels of dangling bonds at Si and SiC under SiO₂, HSE06 was 0.58 eV off on average (28% of the gap). That failed our check, as it did no better between like cases than predicting no change. On Si its +1/0 levels were on average 0.31 eV too low (28%), and its 0/−1 levels 0.13 eV too high (12%). On SiC those of a C adatom over a second-layer C, which may not be the measured centre, were 2.01 eV too high (62%). Against 46 measured levels of main-group defects in bulk crystals, placed in the middle of such stacks' channels, HSE06 gave a value for 43, and was 0.13 eV off on average (7% of the gap). That missed our marks, but beat predicting no change between like cases. Against 24 measured levels of transition metals placed likewise, HSE06 was 0.18 eV off on average (13% of the gap). That passed our check. Against 9 measured levels in insulators, which are less surely assigned, HSE06 gave a value for 7, and was 0.54 eV off on average (8% of the insulator's calculated gap), mostly too low. That missed our marks, but beat predicting no change between like cases. Against 36 measured valence offsets at insulators, HSE06 was 0.73 eV off on average (36% of their size), mostly too low. That missed our marks, but beat predicting no change between like cases. HSE06's isotropic hyperfine couplings were a median of 22% from 9 measured ones. That missed our marks, but beat predicting no change between like cases. On SiO₂ on Si(001) (model 3): The disorder of so small a cell leaves a built-in field of about 0.5 V/nm in the film, in HSE06, which shifts its levels with depth."}, {"for": ["+1.5%: interstitial H, 8.2 Å into the Si from interface 1, stretched Si(001) under SiO₂ (started beside Si64), from the valence edge of Si"], "about": "Plane-wave PAW DFT, with waves that fade out about a cutoff of 510 eV and end at 561, the one k-point (¼, ¼, ¼) and 0.01 eV of Gaussian smearing. The meta-GGA r²SCAN and the screened hybrid HSE06 each relaxed all the atoms, at a fixed lattice. Each cell is a periodic stack of 200 to 350 atoms or so, and a charge's images are corrected for in a model of layered dielectrics. Each charge has the lowest form that a search found near that site with the charge kept at the defect. Where a level lies outside the stack's gap, one of its charges is only metastable, and may lie several eV over a form that gives its carrier to the bands. A layer's band edges are calculated apart, in the same functional on a k-mesh, and lined up by the potential at its inner atoms. They are the bulk material's, and lack a thin layer's confinement, though a monolayer's are those of the lone sheet. A crystal's have r²SCAN's shift from spin–orbit coupling, which nothing else has, and a glass's lie in the tails of its bands. Against 10 measured levels of dangling bonds at Si and SiC under SiO₂, HSE06 was 0.58 eV off on average (28% of the gap). That failed our check, as it did no better between like cases than predicting no change. On Si its +1/0 levels were on average 0.31 eV too low (28%), and its 0/−1 levels 0.13 eV too high (12%). On SiC those of a C adatom over a second-layer C, which may not be the measured centre, were 2.01 eV too high (62%). Against 46 measured levels of main-group defects in bulk crystals, placed in the middle of such stacks' channels, HSE06 gave a value for 43, and was 0.13 eV off on average (7% of the gap). That missed our marks, but beat predicting no change between like cases. Against 24 measured levels of transition metals placed likewise, HSE06 was 0.18 eV off on average (13% of the gap). That passed our check. Against 9 measured levels in insulators, which are less surely assigned, HSE06 gave a value for 7, and was 0.54 eV off on average (8% of the insulator's calculated gap), mostly too low. That missed our marks, but beat predicting no change between like cases. Against 36 measured valence offsets at insulators, HSE06 was 0.73 eV off on average (36% of their size), mostly too low. That missed our marks, but beat predicting no change between like cases. HSE06's isotropic hyperfine couplings were a median of 22% from 9 measured ones. That missed our marks, but beat predicting no change between like cases. On SiO₂ on stretched Si(001): The disorder of so small a cell leaves a built-in field of about 0.5 V/nm in the film, in HSE06, which shifts its levels with depth."}], "members": [{"member": "-1.5%: interstitial H, 8.3 Å into the Si from interface 1, squeezed Si(001) under SiO₂ (started beside Si64), from the valence edge of Si", "HSE06": 1.8, "HISS": 1.89, "r²SCAN": 1.69}, {"member": "0%: interstitial H, 8.3 Å into the Si from interface 1, Si(001) under SiO₂ (started beside Si64), from the valence edge of Si", "HSE06": 1.75, "HISS": 1.84, "r²SCAN": 1.64}, {"member": "+1.5%: interstitial H, 8.2 Å into the Si from interface 1, stretched Si(001) under SiO₂ (started beside Si64), from the valence edge of Si", "HSE06": 1.6, "HISS": 1.68, "r²SCAN": 1.49}], "agreement": {"margin": 0.05, "all methods": {"on_each_member's_sign": {"agree": 3, "disagree": 0}, "on_each_pair's_order": {"agree": 2, "disagree": 0, "too_close_to_tell": 1}}, "HISS against HSE06": {"on_each_member's_sign": {"agree": 3, "disagree": 0}, "on_each_pair's_order": {"agree": 2, "disagree": 0, "too_close_to_tell": 1}, "mean_difference": 0.0867, "mean_absolute_difference_as_percent_of_the_mean_size": 5.0, "mean_absolute_difference_in_changes_between_members_as_percent_of_their_mean_size": 5.0}, "r²SCAN against HSE06": {"on_each_member's_sign": {"agree": 3, "disagree": 0}, "on_each_pair's_order": {"agree": 2, "disagree": 0, "too_close_to_tell": 1}, "mean_difference": -0.11, "mean_absolute_difference_as_percent_of_the_mean_size": 6.4, "mean_absolute_difference_in_changes_between_members_as_percent_of_their_mean_size": 0.0}}}, {"quantity": "the formation energy of charge −1, in eV, with atoms exchanged with their elements and the Fermi level at the valence edge that each member names", "methods_and_checks": [{"for": ["-1.5%: interstitial H, 9.0 Å into the Si from interface 1, squeezed Si(001) under SiO₂ (started beside Si64), from the valence edge of Si"], "about": "Plane-wave PAW DFT, with waves that fade out about a cutoff of 510 eV and end at 561, the one k-point (¼, ¼, ¼) and 0.01 eV of Gaussian smearing. The meta-GGA r²SCAN and the screened hybrid HSE06 each relaxed all the atoms, at a fixed lattice. Each cell is a periodic stack of 200 to 350 atoms or so, and a charge's images are corrected for in a model of layered dielectrics. Each charge has the lowest form that a search found near that site with the charge kept at the defect. Where a level lies outside the stack's gap, one of its charges is only metastable, and may lie several eV over a form that gives its carrier to the bands. A layer's band edges are calculated apart, in the same functional on a k-mesh, and lined up by the potential at its inner atoms. They are the bulk material's, and lack a thin layer's confinement, though a monolayer's are those of the lone sheet. A crystal's have r²SCAN's shift from spin–orbit coupling, which nothing else has, and a glass's lie in the tails of its bands. Against 10 measured levels of dangling bonds at Si and SiC under SiO₂, HSE06 was 0.58 eV off on average (28% of the gap). That failed our check, as it did no better between like cases than predicting no change. On Si its +1/0 levels were on average 0.31 eV too low (28%), and its 0/−1 levels 0.13 eV too high (12%). On SiC those of a C adatom over a second-layer C, which may not be the measured centre, were 2.01 eV too high (62%). Against 46 measured levels of main-group defects in bulk crystals, placed in the middle of such stacks' channels, HSE06 gave a value for 43, and was 0.13 eV off on average (7% of the gap). That missed our marks, but beat predicting no change between like cases. Against 24 measured levels of transition metals placed likewise, HSE06 was 0.18 eV off on average (13% of the gap). That passed our check. Against 9 measured levels in insulators, which are less surely assigned, HSE06 gave a value for 7, and was 0.54 eV off on average (8% of the insulator's calculated gap), mostly too low. That missed our marks, but beat predicting no change between like cases. Against 36 measured valence offsets at insulators, HSE06 was 0.73 eV off on average (36% of their size), mostly too low. That missed our marks, but beat predicting no change between like cases. HSE06's isotropic hyperfine couplings were a median of 22% from 9 measured ones. That missed our marks, but beat predicting no change between like cases. On SiO₂ on squeezed Si(001): The disorder of so small a cell leaves a built-in field of about 0.5 V/nm in the film, in HSE06, which shifts its levels with depth."}, {"for": ["0%: interstitial H, 8.9 Å into the Si from interface 2, Si(001) under SiO₂ (started beside Si64), from the valence edge of Si"], "about": "Plane-wave PAW DFT, with waves that fade out about a cutoff of 510 eV and end at 561, the one k-point (¼, ¼, ¼) and 0.01 eV of Gaussian smearing. The meta-GGA r²SCAN and the screened hybrid HSE06 each relaxed all the atoms, at a fixed lattice. Each cell is a periodic stack of 200 to 350 atoms or so, and a charge's images are corrected for in a model of layered dielectrics. Each charge has the lowest form that a search found near that site with the charge kept at the defect. Where a level lies outside the stack's gap, one of its charges is only metastable, and may lie several eV over a form that gives its carrier to the bands. A layer's band edges are calculated apart, in the same functional on a k-mesh, and lined up by the potential at its inner atoms. They are the bulk material's, and lack a thin layer's confinement, though a monolayer's are those of the lone sheet. A crystal's have r²SCAN's shift from spin–orbit coupling, which nothing else has, and a glass's lie in the tails of its bands. Against 10 measured levels of dangling bonds at Si and SiC under SiO₂, HSE06 was 0.58 eV off on average (28% of the gap). That failed our check, as it did no better between like cases than predicting no change. On Si its +1/0 levels were on average 0.31 eV too low (28%), and its 0/−1 levels 0.13 eV too high (12%). On SiC those of a C adatom over a second-layer C, which may not be the measured centre, were 2.01 eV too high (62%). Against 46 measured levels of main-group defects in bulk crystals, placed in the middle of such stacks' channels, HSE06 gave a value for 43, and was 0.13 eV off on average (7% of the gap). That missed our marks, but beat predicting no change between like cases. Against 24 measured levels of transition metals placed likewise, HSE06 was 0.18 eV off on average (13% of the gap). That passed our check. Against 9 measured levels in insulators, which are less surely assigned, HSE06 gave a value for 7, and was 0.54 eV off on average (8% of the insulator's calculated gap), mostly too low. That missed our marks, but beat predicting no change between like cases. Against 36 measured valence offsets at insulators, HSE06 was 0.73 eV off on average (36% of their size), mostly too low. That missed our marks, but beat predicting no change between like cases. HSE06's isotropic hyperfine couplings were a median of 22% from 9 measured ones. That missed our marks, but beat predicting no change between like cases. On SiO₂ on Si(001) (model 3): The disorder of so small a cell leaves a built-in field of about 0.5 V/nm in the film, in HSE06, which shifts its levels with depth."}, {"for": ["+1.5%: interstitial H, 8.8 Å into the Si from interface 2, stretched Si(001) under SiO₂ (started beside Si64), from the valence edge of Si"], "about": "Plane-wave PAW DFT, with waves that fade out about a cutoff of 510 eV and end at 561, the one k-point (¼, ¼, ¼) and 0.01 eV of Gaussian smearing. The meta-GGA r²SCAN and the screened hybrid HSE06 each relaxed all the atoms, at a fixed lattice. Each cell is a periodic stack of 200 to 350 atoms or so, and a charge's images are corrected for in a model of layered dielectrics. Each charge has the lowest form that a search found near that site with the charge kept at the defect. Where a level lies outside the stack's gap, one of its charges is only metastable, and may lie several eV over a form that gives its carrier to the bands. A layer's band edges are calculated apart, in the same functional on a k-mesh, and lined up by the potential at its inner atoms. They are the bulk material's, and lack a thin layer's confinement, though a monolayer's are those of the lone sheet. A crystal's have r²SCAN's shift from spin–orbit coupling, which nothing else has, and a glass's lie in the tails of its bands. Against 10 measured levels of dangling bonds at Si and SiC under SiO₂, HSE06 was 0.58 eV off on average (28% of the gap). That failed our check, as it did no better between like cases than predicting no change. On Si its +1/0 levels were on average 0.31 eV too low (28%), and its 0/−1 levels 0.13 eV too high (12%). On SiC those of a C adatom over a second-layer C, which may not be the measured centre, were 2.01 eV too high (62%). Against 46 measured levels of main-group defects in bulk crystals, placed in the middle of such stacks' channels, HSE06 gave a value for 43, and was 0.13 eV off on average (7% of the gap). That missed our marks, but beat predicting no change between like cases. Against 24 measured levels of transition metals placed likewise, HSE06 was 0.18 eV off on average (13% of the gap). That passed our check. Against 9 measured levels in insulators, which are less surely assigned, HSE06 gave a value for 7, and was 0.54 eV off on average (8% of the insulator's calculated gap), mostly too low. That missed our marks, but beat predicting no change between like cases. Against 36 measured valence offsets at insulators, HSE06 was 0.73 eV off on average (36% of their size), mostly too low. That missed our marks, but beat predicting no change between like cases. HSE06's isotropic hyperfine couplings were a median of 22% from 9 measured ones. That missed our marks, but beat predicting no change between like cases. On SiO₂ on stretched Si(001): The disorder of so small a cell leaves a built-in field of about 0.5 V/nm in the film, in HSE06, which shifts its levels with depth."}], "members": [{"member": "-1.5%: interstitial H, 9.0 Å into the Si from interface 1, squeezed Si(001) under SiO₂ (started beside Si64), from the valence edge of Si", "HSE06": 2.34, "HISS": 2.73, "r²SCAN": 2.09}, {"member": "0%: interstitial H, 8.9 Å into the Si from interface 2, Si(001) under SiO₂ (started beside Si64), from the valence edge of Si", "HSE06": 2.4, "HISS": 2.79, "r²SCAN": 2.15}, {"member": "+1.5%: interstitial H, 8.8 Å into the Si from interface 2, stretched Si(001) under SiO₂ (started beside Si64), from the valence edge of Si", "HSE06": 2.26, "HISS": 2.64, "r²SCAN": 2.01}], "agreement": {"margin": 0.05, "all methods": {"on_each_member's_sign": {"agree": 3, "disagree": 0}, "on_each_pair's_order": {"agree": 3, "disagree": 0}}, "HISS against HSE06": {"on_each_member's_sign": {"agree": 3, "disagree": 0}, "on_each_pair's_order": {"agree": 3, "disagree": 0}, "mean_difference": 0.387, "mean_absolute_difference_as_percent_of_the_mean_size": 16.6, "mean_absolute_difference_in_changes_between_members_as_percent_of_their_mean_size": 7.1}, "r²SCAN against HSE06": {"on_each_member's_sign": {"agree": 3, "disagree": 0}, "on_each_pair's_order": {"agree": 3, "disagree": 0}, "mean_difference": -0.25, "mean_absolute_difference_as_percent_of_the_mean_size": 10.7, "mean_absolute_difference_in_changes_between_members_as_percent_of_their_mean_size": 0.0}}}, {"quantity": "the level +1/0, in eV over the valence edge that each member names", "methods_and_checks": [{"for": ["-1.5%: interstitial H, in charge +1, 8.1 Å into the Si from interface 1, squeezed Si(001) under SiO₂; in charge 0, 8.3 Å into the Si from interface 1, squeezed Si(001) under SiO₂ (started beside Si64), from the valence edge of Si"], "about": "Plane-wave PAW DFT, with waves that fade out about a cutoff of 510 eV and end at 561, the one k-point (¼, ¼, ¼) and 0.01 eV of Gaussian smearing. The meta-GGA r²SCAN and the screened hybrid HSE06 each relaxed all the atoms, at a fixed lattice. Each cell is a periodic stack of 200 to 350 atoms or so, and a charge's images are corrected for in a model of layered dielectrics. Each charge has the lowest form that a search found near that site with the charge kept at the defect. Where a level lies outside the stack's gap, one of its charges is only metastable, and may lie several eV over a form that gives its carrier to the bands. A layer's band edges are calculated apart, in the same functional on a k-mesh, and lined up by the potential at its inner atoms. They are the bulk material's, and lack a thin layer's confinement, though a monolayer's are those of the lone sheet. A crystal's have r²SCAN's shift from spin–orbit coupling, which nothing else has, and a glass's lie in the tails of its bands. Against 10 measured levels of dangling bonds at Si and SiC under SiO₂, HSE06 was 0.58 eV off on average (28% of the gap). That failed our check, as it did no better between like cases than predicting no change. On Si its +1/0 levels were on average 0.31 eV too low (28%), and its 0/−1 levels 0.13 eV too high (12%). On SiC those of a C adatom over a second-layer C, which may not be the measured centre, were 2.01 eV too high (62%). Against 46 measured levels of main-group defects in bulk crystals, placed in the middle of such stacks' channels, HSE06 gave a value for 43, and was 0.13 eV off on average (7% of the gap). That missed our marks, but beat predicting no change between like cases. Against 24 measured levels of transition metals placed likewise, HSE06 was 0.18 eV off on average (13% of the gap). That passed our check. Against 9 measured levels in insulators, which are less surely assigned, HSE06 gave a value for 7, and was 0.54 eV off on average (8% of the insulator's calculated gap), mostly too low. That missed our marks, but beat predicting no change between like cases. Against 36 measured valence offsets at insulators, HSE06 was 0.73 eV off on average (36% of their size), mostly too low. That missed our marks, but beat predicting no change between like cases. HSE06's isotropic hyperfine couplings were a median of 22% from 9 measured ones. That missed our marks, but beat predicting no change between like cases. On SiO₂ on squeezed Si(001): The disorder of so small a cell leaves a built-in field of about 0.5 V/nm in the film, in HSE06, which shifts its levels with depth."}, {"for": ["0%: interstitial H, in charge +1, 8.3 Å into the Si from interface 1, Si(001) under SiO₂; in charge 0, 8.3 Å into the Si from interface 1, Si(001) under SiO₂ (started beside Si64), from the valence edge of Si"], "about": "Plane-wave PAW DFT, with waves that fade out about a cutoff of 510 eV and end at 561, the one k-point (¼, ¼, ¼) and 0.01 eV of Gaussian smearing. The meta-GGA r²SCAN and the screened hybrid HSE06 each relaxed all the atoms, at a fixed lattice. Each cell is a periodic stack of 200 to 350 atoms or so, and a charge's images are corrected for in a model of layered dielectrics. Each charge has the lowest form that a search found near that site with the charge kept at the defect. Where a level lies outside the stack's gap, one of its charges is only metastable, and may lie several eV over a form that gives its carrier to the bands. A layer's band edges are calculated apart, in the same functional on a k-mesh, and lined up by the potential at its inner atoms. They are the bulk material's, and lack a thin layer's confinement, though a monolayer's are those of the lone sheet. A crystal's have r²SCAN's shift from spin–orbit coupling, which nothing else has, and a glass's lie in the tails of its bands. Against 10 measured levels of dangling bonds at Si and SiC under SiO₂, HSE06 was 0.58 eV off on average (28% of the gap). That failed our check, as it did no better between like cases than predicting no change. On Si its +1/0 levels were on average 0.31 eV too low (28%), and its 0/−1 levels 0.13 eV too high (12%). On SiC those of a C adatom over a second-layer C, which may not be the measured centre, were 2.01 eV too high (62%). Against 46 measured levels of main-group defects in bulk crystals, placed in the middle of such stacks' channels, HSE06 gave a value for 43, and was 0.13 eV off on average (7% of the gap). That missed our marks, but beat predicting no change between like cases. Against 24 measured levels of transition metals placed likewise, HSE06 was 0.18 eV off on average (13% of the gap). That passed our check. Against 9 measured levels in insulators, which are less surely assigned, HSE06 gave a value for 7, and was 0.54 eV off on average (8% of the insulator's calculated gap), mostly too low. That missed our marks, but beat predicting no change between like cases. Against 36 measured valence offsets at insulators, HSE06 was 0.73 eV off on average (36% of their size), mostly too low. That missed our marks, but beat predicting no change between like cases. HSE06's isotropic hyperfine couplings were a median of 22% from 9 measured ones. That missed our marks, but beat predicting no change between like cases. On SiO₂ on Si(001) (model 3): The disorder of so small a cell leaves a built-in field of about 0.5 V/nm in the film, in HSE06, which shifts its levels with depth."}, {"for": ["+1.5%: interstitial H, in charge +1, 8.2 Å into the Si from interface 1, stretched Si(001) under SiO₂; in charge 0, 8.2 Å into the Si from interface 1, stretched Si(001) under SiO₂ (started beside Si64), from the valence edge of Si"], "about": "Plane-wave PAW DFT, with waves that fade out about a cutoff of 510 eV and end at 561, the one k-point (¼, ¼, ¼) and 0.01 eV of Gaussian smearing. The meta-GGA r²SCAN and the screened hybrid HSE06 each relaxed all the atoms, at a fixed lattice. Each cell is a periodic stack of 200 to 350 atoms or so, and a charge's images are corrected for in a model of layered dielectrics. Each charge has the lowest form that a search found near that site with the charge kept at the defect. Where a level lies outside the stack's gap, one of its charges is only metastable, and may lie several eV over a form that gives its carrier to the bands. A layer's band edges are calculated apart, in the same functional on a k-mesh, and lined up by the potential at its inner atoms. They are the bulk material's, and lack a thin layer's confinement, though a monolayer's are those of the lone sheet. A crystal's have r²SCAN's shift from spin–orbit coupling, which nothing else has, and a glass's lie in the tails of its bands. Against 10 measured levels of dangling bonds at Si and SiC under SiO₂, HSE06 was 0.58 eV off on average (28% of the gap). That failed our check, as it did no better between like cases than predicting no change. On Si its +1/0 levels were on average 0.31 eV too low (28%), and its 0/−1 levels 0.13 eV too high (12%). On SiC those of a C adatom over a second-layer C, which may not be the measured centre, were 2.01 eV too high (62%). Against 46 measured levels of main-group defects in bulk crystals, placed in the middle of such stacks' channels, HSE06 gave a value for 43, and was 0.13 eV off on average (7% of the gap). That missed our marks, but beat predicting no change between like cases. Against 24 measured levels of transition metals placed likewise, HSE06 was 0.18 eV off on average (13% of the gap). That passed our check. Against 9 measured levels in insulators, which are less surely assigned, HSE06 gave a value for 7, and was 0.54 eV off on average (8% of the insulator's calculated gap), mostly too low. That missed our marks, but beat predicting no change between like cases. Against 36 measured valence offsets at insulators, HSE06 was 0.73 eV off on average (36% of their size), mostly too low. That missed our marks, but beat predicting no change between like cases. HSE06's isotropic hyperfine couplings were a median of 22% from 9 measured ones. That missed our marks, but beat predicting no change between like cases. On SiO₂ on stretched Si(001): The disorder of so small a cell leaves a built-in field of about 0.5 V/nm in the film, in HSE06, which shifts its levels with depth."}], "members": [{"member": "-1.5%: interstitial H, in charge +1, 8.1 Å into the Si from interface 1, squeezed Si(001) under SiO₂; in charge 0, 8.3 Å into the Si from interface 1, squeezed Si(001) under SiO₂ (started beside Si64), from the valence edge of Si", "note": "In HSE06 these two charges are never the lowest together.", "HSE06": 0.79, "HISS": 1.05, "TASK": 0.56, "r²SCAN": 0.49}, {"member": "0%: interstitial H, in charge +1, 8.3 Å into the Si from interface 1, Si(001) under SiO₂; in charge 0, 8.3 Å into the Si from interface 1, Si(001) under SiO₂ (started beside Si64), from the valence edge of Si", "note": "In HSE06 these two charges are never the lowest together.", "HSE06": 0.86, "HISS": 1.13, "TASK": 0.65, "r²SCAN": 0.57}, {"member": "+1.5%: interstitial H, in charge +1, 8.2 Å into the Si from interface 1, stretched Si(001) under SiO₂; in charge 0, 8.2 Å into the Si from interface 1, stretched Si(001) under SiO₂ (started beside Si64), from the valence edge of Si", "note": "In HSE06 these two charges are never the lowest together.", "TASK": 0.5}]}, {"quantity": "the level +1/−1, in eV over the valence edge that each member names", "methods_and_checks": [{"for": ["-1.5%: interstitial H, in charge +1, 8.1 Å into the Si from interface 1, squeezed Si(001) under SiO₂; in charge −1, 9.0 Å into the Si from interface 1, squeezed Si(001) under SiO₂ (started beside Si64), from the valence edge of Si"], "about": "Plane-wave PAW DFT, with waves that fade out about a cutoff of 510 eV and end at 561, the one k-point (¼, ¼, ¼) and 0.01 eV of Gaussian smearing. The meta-GGA r²SCAN and the screened hybrid HSE06 each relaxed all the atoms, at a fixed lattice. Each cell is a periodic stack of 200 to 350 atoms or so, and a charge's images are corrected for in a model of layered dielectrics. Each charge has the lowest form that a search found near that site with the charge kept at the defect. Where a level lies outside the stack's gap, one of its charges is only metastable, and may lie several eV over a form that gives its carrier to the bands. A layer's band edges are calculated apart, in the same functional on a k-mesh, and lined up by the potential at its inner atoms. They are the bulk material's, and lack a thin layer's confinement, though a monolayer's are those of the lone sheet. A crystal's have r²SCAN's shift from spin–orbit coupling, which nothing else has, and a glass's lie in the tails of its bands. Against 10 measured levels of dangling bonds at Si and SiC under SiO₂, HSE06 was 0.58 eV off on average (28% of the gap). That failed our check, as it did no better between like cases than predicting no change. On Si its +1/0 levels were on average 0.31 eV too low (28%), and its 0/−1 levels 0.13 eV too high (12%). On SiC those of a C adatom over a second-layer C, which may not be the measured centre, were 2.01 eV too high (62%). Against 46 measured levels of main-group defects in bulk crystals, placed in the middle of such stacks' channels, HSE06 gave a value for 43, and was 0.13 eV off on average (7% of the gap). That missed our marks, but beat predicting no change between like cases. Against 24 measured levels of transition metals placed likewise, HSE06 was 0.18 eV off on average (13% of the gap). That passed our check. Against 9 measured levels in insulators, which are less surely assigned, HSE06 gave a value for 7, and was 0.54 eV off on average (8% of the insulator's calculated gap), mostly too low. That missed our marks, but beat predicting no change between like cases. Against 36 measured valence offsets at insulators, HSE06 was 0.73 eV off on average (36% of their size), mostly too low. That missed our marks, but beat predicting no change between like cases. HSE06's isotropic hyperfine couplings were a median of 22% from 9 measured ones. That missed our marks, but beat predicting no change between like cases. On SiO₂ on squeezed Si(001): The disorder of so small a cell leaves a built-in field of about 0.5 V/nm in the film, in HSE06, which shifts its levels with depth."}, {"for": ["0%: interstitial H, in charge +1, 8.3 Å into the Si from interface 1, Si(001) under SiO₂; in charge −1, 8.9 Å into the Si from interface 2, Si(001) under SiO₂ (started beside Si64), from the valence edge of Si"], "about": "Plane-wave PAW DFT, with waves that fade out about a cutoff of 510 eV and end at 561, the one k-point (¼, ¼, ¼) and 0.01 eV of Gaussian smearing. The meta-GGA r²SCAN and the screened hybrid HSE06 each relaxed all the atoms, at a fixed lattice. Each cell is a periodic stack of 200 to 350 atoms or so, and a charge's images are corrected for in a model of layered dielectrics. Each charge has the lowest form that a search found near that site with the charge kept at the defect. Where a level lies outside the stack's gap, one of its charges is only metastable, and may lie several eV over a form that gives its carrier to the bands. A layer's band edges are calculated apart, in the same functional on a k-mesh, and lined up by the potential at its inner atoms. They are the bulk material's, and lack a thin layer's confinement, though a monolayer's are those of the lone sheet. A crystal's have r²SCAN's shift from spin–orbit coupling, which nothing else has, and a glass's lie in the tails of its bands. Against 10 measured levels of dangling bonds at Si and SiC under SiO₂, HSE06 was 0.58 eV off on average (28% of the gap). That failed our check, as it did no better between like cases than predicting no change. On Si its +1/0 levels were on average 0.31 eV too low (28%), and its 0/−1 levels 0.13 eV too high (12%). On SiC those of a C adatom over a second-layer C, which may not be the measured centre, were 2.01 eV too high (62%). Against 46 measured levels of main-group defects in bulk crystals, placed in the middle of such stacks' channels, HSE06 gave a value for 43, and was 0.13 eV off on average (7% of the gap). That missed our marks, but beat predicting no change between like cases. Against 24 measured levels of transition metals placed likewise, HSE06 was 0.18 eV off on average (13% of the gap). That passed our check. Against 9 measured levels in insulators, which are less surely assigned, HSE06 gave a value for 7, and was 0.54 eV off on average (8% of the insulator's calculated gap), mostly too low. That missed our marks, but beat predicting no change between like cases. Against 36 measured valence offsets at insulators, HSE06 was 0.73 eV off on average (36% of their size), mostly too low. That missed our marks, but beat predicting no change between like cases. HSE06's isotropic hyperfine couplings were a median of 22% from 9 measured ones. That missed our marks, but beat predicting no change between like cases. On SiO₂ on Si(001) (model 3): The disorder of so small a cell leaves a built-in field of about 0.5 V/nm in the film, in HSE06, which shifts its levels with depth."}, {"for": ["+1.5%: interstitial H, in charge +1, 8.2 Å into the Si from interface 1, stretched Si(001) under SiO₂; in charge −1, 8.8 Å into the Si from interface 2, stretched Si(001) under SiO₂ (started beside Si64), from the valence edge of Si"], "about": "Plane-wave PAW DFT, with waves that fade out about a cutoff of 510 eV and end at 561, the one k-point (¼, ¼, ¼) and 0.01 eV of Gaussian smearing. The meta-GGA r²SCAN and the screened hybrid HSE06 each relaxed all the atoms, at a fixed lattice. Each cell is a periodic stack of 200 to 350 atoms or so, and a charge's images are corrected for in a model of layered dielectrics. Each charge has the lowest form that a search found near that site with the charge kept at the defect. Where a level lies outside the stack's gap, one of its charges is only metastable, and may lie several eV over a form that gives its carrier to the bands. A layer's band edges are calculated apart, in the same functional on a k-mesh, and lined up by the potential at its inner atoms. They are the bulk material's, and lack a thin layer's confinement, though a monolayer's are those of the lone sheet. A crystal's have r²SCAN's shift from spin–orbit coupling, which nothing else has, and a glass's lie in the tails of its bands. Against 10 measured levels of dangling bonds at Si and SiC under SiO₂, HSE06 was 0.58 eV off on average (28% of the gap). That failed our check, as it did no better between like cases than predicting no change. On Si its +1/0 levels were on average 0.31 eV too low (28%), and its 0/−1 levels 0.13 eV too high (12%). On SiC those of a C adatom over a second-layer C, which may not be the measured centre, were 2.01 eV too high (62%). Against 46 measured levels of main-group defects in bulk crystals, placed in the middle of such stacks' channels, HSE06 gave a value for 43, and was 0.13 eV off on average (7% of the gap). That missed our marks, but beat predicting no change between like cases. Against 24 measured levels of transition metals placed likewise, HSE06 was 0.18 eV off on average (13% of the gap). That passed our check. Against 9 measured levels in insulators, which are less surely assigned, HSE06 gave a value for 7, and was 0.54 eV off on average (8% of the insulator's calculated gap), mostly too low. That missed our marks, but beat predicting no change between like cases. Against 36 measured valence offsets at insulators, HSE06 was 0.73 eV off on average (36% of their size), mostly too low. That missed our marks, but beat predicting no change between like cases. HSE06's isotropic hyperfine couplings were a median of 22% from 9 measured ones. That missed our marks, but beat predicting no change between like cases. On SiO₂ on stretched Si(001): The disorder of so small a cell leaves a built-in field of about 0.5 V/nm in the film, in HSE06, which shifts its levels with depth."}], "members": [{"member": "-1.5%: interstitial H, in charge +1, 8.1 Å into the Si from interface 1, squeezed Si(001) under SiO₂; in charge −1, 9.0 Å into the Si from interface 1, squeezed Si(001) under SiO₂ (started beside Si64), from the valence edge of Si", "HSE06": 0.66, "HISS": 0.94, "TASK": 0.5, "r²SCAN": 0.45}, {"member": "0%: interstitial H, in charge +1, 8.3 Å into the Si from interface 1, Si(001) under SiO₂; in charge −1, 8.9 Å into the Si from interface 2, Si(001) under SiO₂ (started beside Si64), from the valence edge of Si", "HSE06": 0.76, "HISS": 1.04, "TASK": 0.61, "r²SCAN": 0.54}, {"member": "+1.5%: interstitial H, in charge +1, 8.2 Å into the Si from interface 1, stretched Si(001) under SiO₂; in charge −1, 8.8 Å into the Si from interface 2, stretched Si(001) under SiO₂ (started beside Si64), from the valence edge of Si", "HSE06": 0.69, "HISS": 0.96, "TASK": 0.53, "r²SCAN": 0.47}], "agreement": {"margin": 0.05, "HISS against HSE06": {"on_each_member's_sign": {"agree": 3, "disagree": 0}, "on_each_pair's_order": {"agree": 2, "disagree": 0, "too_close_to_tell": 1}, "mean_difference": 0.277, "mean_absolute_difference_as_percent_of_the_mean_size": 39.3, "mean_absolute_difference_in_changes_between_members_as_percent_of_their_mean_size": 10.0}, "TASK against HSE06": {"on_each_member's_sign": {"agree": 3, "disagree": 0}, "on_each_pair's_order": {"agree": 2, "disagree": 0, "too_close_to_tell": 1}, "mean_difference": -0.157, "mean_absolute_difference_as_percent_of_the_mean_size": 22.3, "mean_absolute_difference_in_changes_between_members_as_percent_of_their_mean_size": 10.0}, "r²SCAN against HSE06": {"on_each_member's_sign": {"agree": 3, "disagree": 0}, "on_each_pair's_order": {"agree": 2, "disagree": 0, "too_close_to_tell": 1}, "mean_difference": -0.217, "mean_absolute_difference_as_percent_of_the_mean_size": 30.8, "mean_absolute_difference_in_changes_between_members_as_percent_of_their_mean_size": 10.0}}}, {"quantity": "the level 0/−1, in eV over the valence edge that each member names", "methods_and_checks": [{"for": ["-1.5%: interstitial H, in charge 0, 8.3 Å into the Si from interface 1, squeezed Si(001) under SiO₂; in charge −1, 9.0 Å into the Si from interface 1, squeezed Si(001) under SiO₂ (started beside Si64), from the valence edge of Si"], "about": "Plane-wave PAW DFT, with waves that fade out about a cutoff of 510 eV and end at 561, the one k-point (¼, ¼, ¼) and 0.01 eV of Gaussian smearing. The meta-GGA r²SCAN and the screened hybrid HSE06 each relaxed all the atoms, at a fixed lattice. Each cell is a periodic stack of 200 to 350 atoms or so, and a charge's images are corrected for in a model of layered dielectrics. Each charge has the lowest form that a search found near that site with the charge kept at the defect. Where a level lies outside the stack's gap, one of its charges is only metastable, and may lie several eV over a form that gives its carrier to the bands. A layer's band edges are calculated apart, in the same functional on a k-mesh, and lined up by the potential at its inner atoms. They are the bulk material's, and lack a thin layer's confinement, though a monolayer's are those of the lone sheet. A crystal's have r²SCAN's shift from spin–orbit coupling, which nothing else has, and a glass's lie in the tails of its bands. Against 10 measured levels of dangling bonds at Si and SiC under SiO₂, HSE06 was 0.58 eV off on average (28% of the gap). That failed our check, as it did no better between like cases than predicting no change. On Si its +1/0 levels were on average 0.31 eV too low (28%), and its 0/−1 levels 0.13 eV too high (12%). On SiC those of a C adatom over a second-layer C, which may not be the measured centre, were 2.01 eV too high (62%). Against 46 measured levels of main-group defects in bulk crystals, placed in the middle of such stacks' channels, HSE06 gave a value for 43, and was 0.13 eV off on average (7% of the gap). That missed our marks, but beat predicting no change between like cases. Against 24 measured levels of transition metals placed likewise, HSE06 was 0.18 eV off on average (13% of the gap). That passed our check. Against 9 measured levels in insulators, which are less surely assigned, HSE06 gave a value for 7, and was 0.54 eV off on average (8% of the insulator's calculated gap), mostly too low. That missed our marks, but beat predicting no change between like cases. Against 36 measured valence offsets at insulators, HSE06 was 0.73 eV off on average (36% of their size), mostly too low. That missed our marks, but beat predicting no change between like cases. HSE06's isotropic hyperfine couplings were a median of 22% from 9 measured ones. That missed our marks, but beat predicting no change between like cases. On SiO₂ on squeezed Si(001): The disorder of so small a cell leaves a built-in field of about 0.5 V/nm in the film, in HSE06, which shifts its levels with depth."}, {"for": ["0%: interstitial H, in charge 0, 8.3 Å into the Si from interface 1, Si(001) under SiO₂; in charge −1, 8.9 Å into the Si from interface 2, Si(001) under SiO₂ (started beside Si64), from the valence edge of Si"], "about": "Plane-wave PAW DFT, with waves that fade out about a cutoff of 510 eV and end at 561, the one k-point (¼, ¼, ¼) and 0.01 eV of Gaussian smearing. The meta-GGA r²SCAN and the screened hybrid HSE06 each relaxed all the atoms, at a fixed lattice. Each cell is a periodic stack of 200 to 350 atoms or so, and a charge's images are corrected for in a model of layered dielectrics. Each charge has the lowest form that a search found near that site with the charge kept at the defect. Where a level lies outside the stack's gap, one of its charges is only metastable, and may lie several eV over a form that gives its carrier to the bands. A layer's band edges are calculated apart, in the same functional on a k-mesh, and lined up by the potential at its inner atoms. They are the bulk material's, and lack a thin layer's confinement, though a monolayer's are those of the lone sheet. A crystal's have r²SCAN's shift from spin–orbit coupling, which nothing else has, and a glass's lie in the tails of its bands. Against 10 measured levels of dangling bonds at Si and SiC under SiO₂, HSE06 was 0.58 eV off on average (28% of the gap). That failed our check, as it did no better between like cases than predicting no change. On Si its +1/0 levels were on average 0.31 eV too low (28%), and its 0/−1 levels 0.13 eV too high (12%). On SiC those of a C adatom over a second-layer C, which may not be the measured centre, were 2.01 eV too high (62%). Against 46 measured levels of main-group defects in bulk crystals, placed in the middle of such stacks' channels, HSE06 gave a value for 43, and was 0.13 eV off on average (7% of the gap). That missed our marks, but beat predicting no change between like cases. Against 24 measured levels of transition metals placed likewise, HSE06 was 0.18 eV off on average (13% of the gap). That passed our check. Against 9 measured levels in insulators, which are less surely assigned, HSE06 gave a value for 7, and was 0.54 eV off on average (8% of the insulator's calculated gap), mostly too low. That missed our marks, but beat predicting no change between like cases. Against 36 measured valence offsets at insulators, HSE06 was 0.73 eV off on average (36% of their size), mostly too low. That missed our marks, but beat predicting no change between like cases. HSE06's isotropic hyperfine couplings were a median of 22% from 9 measured ones. That missed our marks, but beat predicting no change between like cases. On SiO₂ on Si(001) (model 3): The disorder of so small a cell leaves a built-in field of about 0.5 V/nm in the film, in HSE06, which shifts its levels with depth."}, {"for": ["+1.5%: interstitial H, in charge 0, 8.2 Å into the Si from interface 1, stretched Si(001) under SiO₂; in charge −1, 8.8 Å into the Si from interface 2, stretched Si(001) under SiO₂ (started beside Si64), from the valence edge of Si"], "about": "Plane-wave PAW DFT, with waves that fade out about a cutoff of 510 eV and end at 561, the one k-point (¼, ¼, ¼) and 0.01 eV of Gaussian smearing. The meta-GGA r²SCAN and the screened hybrid HSE06 each relaxed all the atoms, at a fixed lattice. Each cell is a periodic stack of 200 to 350 atoms or so, and a charge's images are corrected for in a model of layered dielectrics. Each charge has the lowest form that a search found near that site with the charge kept at the defect. Where a level lies outside the stack's gap, one of its charges is only metastable, and may lie several eV over a form that gives its carrier to the bands. A layer's band edges are calculated apart, in the same functional on a k-mesh, and lined up by the potential at its inner atoms. They are the bulk material's, and lack a thin layer's confinement, though a monolayer's are those of the lone sheet. A crystal's have r²SCAN's shift from spin–orbit coupling, which nothing else has, and a glass's lie in the tails of its bands. Against 10 measured levels of dangling bonds at Si and SiC under SiO₂, HSE06 was 0.58 eV off on average (28% of the gap). That failed our check, as it did no better between like cases than predicting no change. On Si its +1/0 levels were on average 0.31 eV too low (28%), and its 0/−1 levels 0.13 eV too high (12%). On SiC those of a C adatom over a second-layer C, which may not be the measured centre, were 2.01 eV too high (62%). Against 46 measured levels of main-group defects in bulk crystals, placed in the middle of such stacks' channels, HSE06 gave a value for 43, and was 0.13 eV off on average (7% of the gap). That missed our marks, but beat predicting no change between like cases. Against 24 measured levels of transition metals placed likewise, HSE06 was 0.18 eV off on average (13% of the gap). That passed our check. Against 9 measured levels in insulators, which are less surely assigned, HSE06 gave a value for 7, and was 0.54 eV off on average (8% of the insulator's calculated gap), mostly too low. That missed our marks, but beat predicting no change between like cases. Against 36 measured valence offsets at insulators, HSE06 was 0.73 eV off on average (36% of their size), mostly too low. That missed our marks, but beat predicting no change between like cases. HSE06's isotropic hyperfine couplings were a median of 22% from 9 measured ones. That missed our marks, but beat predicting no change between like cases. On SiO₂ on stretched Si(001): The disorder of so small a cell leaves a built-in field of about 0.5 V/nm in the film, in HSE06, which shifts its levels with depth."}], "members": [{"member": "-1.5%: interstitial H, in charge 0, 8.3 Å into the Si from interface 1, squeezed Si(001) under SiO₂; in charge −1, 9.0 Å into the Si from interface 1, squeezed Si(001) under SiO₂ (started beside Si64), from the valence edge of Si", "note": "In HSE06 these two charges are never the lowest together.", "HSE06": 0.54, "HISS": 0.84, "TASK": 0.43, "r²SCAN": 0.4}, {"member": "0%: interstitial H, in charge 0, 8.3 Å into the Si from interface 1, Si(001) under SiO₂; in charge −1, 8.9 Å into the Si from interface 2, Si(001) under SiO₂ (started beside Si64), from the valence edge of Si", "note": "In HSE06 these two charges are never the lowest together.", "HSE06": 0.65, "HISS": 0.95, "TASK": 0.56, "r²SCAN": 0.52}, {"member": "+1.5%: interstitial H, in charge 0, 8.2 Å into the Si from interface 1, stretched Si(001) under SiO₂; in charge −1, 8.8 Å into the Si from interface 2, stretched Si(001) under SiO₂ (started beside Si64), from the valence edge of Si", "note": "In HSE06 these two charges are never the lowest together.", "HSE06": 0.67, "HISS": 0.96, "TASK": 0.56, "r²SCAN": 0.52}], "agreement": {"margin": 0.05, "HISS against HSE06": {"on_each_member's_sign": {"agree": 3, "disagree": 0}, "on_each_pair's_order": {"agree": 2, "disagree": 0, "too_close_to_tell": 1}, "mean_difference": 0.297, "mean_absolute_difference_as_percent_of_the_mean_size": 47.8, "mean_absolute_difference_in_changes_between_members_as_percent_of_their_mean_size": 7.7}, "TASK against HSE06": {"on_each_member's_sign": {"agree": 3, "disagree": 0}, "on_each_pair's_order": {"agree": 2, "disagree": 0, "too_close_to_tell": 1}, "mean_difference": -0.103, "mean_absolute_difference_as_percent_of_the_mean_size": 16.7, "mean_absolute_difference_in_changes_between_members_as_percent_of_their_mean_size": 15.4}, "r²SCAN against HSE06": {"on_each_member's_sign": {"agree": 3, "disagree": 0}, "on_each_pair's_order": {"agree": 2, "disagree": 0, "too_close_to_tell": 1}, "mean_difference": -0.14, "mean_absolute_difference_as_percent_of_the_mean_size": 22.6, "mean_absolute_difference_in_changes_between_members_as_percent_of_their_mean_size": 15.4}}}]}